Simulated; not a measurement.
{"material": "amorphous Zr₀.₆Hf₀.₄O₁.₂₂N₀.₅₂ on GaN", "family": "amorphous insulators on GaN and silicon carbide", "design": {"channel": "GaN", "host": "Zr", "guest": "Hf", "share": 0.4, "nitrogen": 0.3}, "what": "one periodic stack of amorphous Zr₀.₆Hf₀.₄O₁.₂₂N₀.₅₂ and GaN(0001), with two interfaces", "formula": "Ga120Hf16Zr24H18N144O53", "method": "Quenched from the melt with the learned potential PET-MAD, and partly relaxed in r²SCAN with the channel's inner planes held. The barriers use this stack's line-up, HSE06 edges for the channel, and dielectric-dependent PBE0 edges for the vibrating glass. The channel is two mirrored halves, whose backs are capped with hydrogen and face each other across a gap.", "check_against_measurements": {"summary": "Barriers for holes were compared with 18 photoemission values from three groups, mostly of simple oxides on GaN. A change of insulator within one group's values was 0.63 eV off, against 1.03 eV for predicting no change, but among the metal oxides alone it was hardly better than predicting no change. Barriers for electrons failed the same check (1.6 eV off, no better than no change), and oxynitrides, the interface's own dipole and the other properties are unchecked.", "properties": {"barrier for holes": {"bar": "missed, with an error in a change of 0.63 eV, where 0.5 was allowed and predicting no change gives 1.03", "least_change_taken_as_resolved": "0.65 eV"}}, "failed": {"barrier for electrons": "an error in a change of 1.63 eV, against a bar of 0.50 and 1.60 for predicting no change"}}, "known_limit": "Against 12 measured cases on GaN and SiC, ten of this method's conduction edges were within about 0.8 eV, as often high as low. MgO's was about 3 eV too low, and that of an oxide of Al and Ti 1.5 eV too high. So a change in the barrier for electrons between insulators was no better than predicting none.", "caveats": ["By our own rule, a cell is partly crystallised if its cations' strongest Bragg peak is over half a perfect crystal's. Glassy ones have 0.15 to 0.4 of it, and some lie between.", "The hybrid's gaps of these glasses can miss those of real films by about 2 eV either way. Silica's is 9.9 eV against a measured 8.9 (Afanas'ev and Stesmans, 2000), and MgO's barriers on GaN are 2.3 eV for holes and 0.1 for electrons, against a measured 1.2 and 2.8 (Supardan and colleagues, 2019)."], "against_photoemission": "This very pair wasn't compared. In the check's ZrO₂ on GaN, the insulator's conduction edge over the channel's valence edge is 0.32 eV below one group's measured value, and the barrier for holes is 0.75 eV above one group's measured value. Nitrogen moves the valence edge, and this design may miss by another amount.", "quench_ps": 13.8, "partly_crystallised": false, "strongest_bragg_peak_of_the_cations": 0.414, "barriers_ev": {"electrons": 0.821, "holes": -0.037}, "r2scan_gap_at_one_k_point_ev": 1.865, "largest_force_left_ev_angstrom": 0.094, "structure_from_learned_potential": {"lattice_angstrom": [[9.567, 5.524, 0.0], [-9.567, 5.524, 0.0], [0.0, 0.0, 44.635]], "sites_fractional": [["Ga", 0.9975, 0.4954, 0.6302], ["Ga", 0.164, 0.8269, 0.6296], ["Ga", 0.9998, 0.9947, 0.6277], ["Ga", 0.165, 0.33, 0.6279], ["Ga", 0.3313, 0.6624, 0.6274], ["Ga", 0.3334, 0.163, 0.6275], ["Ga", 0.4945, 0.4897, 0.6247], ["Ga", 0.6676, 0.8303, 0.6275], ["Ga", 0.4983, 0.9964, 0.6264], ["Ga", 0.6665, 0.3327, 0.6285], ["Ga", 0.8343, 0.6625, 0.6293], ["Ga", 0.8351, 0.1659, 0.6269], ["N", 0.1636, 0.6609, 0.6144], ["N", 0.3308, 0.9951, 0.6142], ["N", 0.1668, 0.1637, 0.6141], ["N", 0.329, 0.4958, 0.6129], ["N", 0.4987, 0.8297, 0.6135], ["N", 0.4991, 0.3256, 0.6128], ["N", 0.6663, 0.6612, 0.6144], ["N", 0.8347, 0.9982, 0.6139], ["N", 0.6663, 0.1653, 0.6144], ["N", 0.8337, 0.497, 0.6144], ["N", 0.9992, 0.8284, 0.614], ["N", 0.9996, 0.332, 0.614], ["Ga", 0.1658, 0.6657, 0.5707], ["Ga", 0.3324, 0.999, 0.5703], ["Ga", 0.1667, 0.1664, 0.5703], ["Ga", 0.3321, 0.4995, 0.5696], ["Ga", 0.4996, 0.8326, 0.5699], ["Ga", 0.5001, 0.3317, 0.5695], ["Ga", 0.6676, 0.6663, 0.5703], ["Ga", 0.8338, 0.9999, 0.5701], ["Ga", 0.6668, 0.1671, 0.5702], ["Ga", 0.8339, 0.5, 0.5707], ["Ga", 1.0, 0.8323, 0.5705], ["Ga", 0.0003, 0.3341, 0.5703], ["N", 0.0, 0.5, 0.5561], ["N", 0.1667, 0.8333, 0.5561], ["N", 0.0, 0.0, 0.5561], ["N", 0.1667, 0.3333, 0.5561], ["N", 0.3333, 0.6667, 0.5561], ["N", 0.3333, 0.1667, 0.5561], ["N", 0.5, 0.5, 0.5561], ["N", 0.6667, 0.8333, 0.5561], ["N", 0.5, 0.0, 0.5561], ["N", 0.6667, 0.3333, 0.5561], ["N", 0.8333, 0.6667, 0.5561], ["N", 0.8333, 0.1667, 0.5561], ["Ga", 0.0, 0.5, 0.5122], ["Ga", 0.1667, 0.8333, 0.5122], ["Ga", 0.0, 0.0, 0.5122], ["Ga", 0.1667, 0.3333, 0.5122], ["Ga", 0.3333, 0.6667, 0.5122], ["Ga", 0.3333, 0.1667, 0.5122], ["Ga", 0.5, 0.5, 0.5122], ["Ga", 0.6667, 0.8333, 0.5122], ["Ga", 0.5, 0.0, 0.5122], ["Ga", 0.6667, 0.3333, 0.5122], ["Ga", 0.8333, 0.6667, 0.5122], ["Ga", 0.8333, 0.1667, 0.5122], ["N", 0.1667, 0.6667, 0.4979], ["N", 0.3333, 1.0, 0.4979], ["N", 0.1667, 0.1667, 0.4979], ["N", 0.3333, 0.5, 0.4979], ["N", 0.5, 0.8333, 0.4979], ["N", 0.5, 0.3333, 0.4979], ["N", 0.6667, 0.6667, 0.4979], ["N", 0.8333, 1.0, 0.4979], ["N", 0.6667, 0.1667, 0.4979], ["N", 0.8333, 0.5, 0.4979], ["N", 0.0, 0.8333, 0.4979], ["N", 1.0, 0.3333, 0.4979], ["Ga", 0.1667, 0.6667, 0.454], ["Ga", 0.3333, 1.0, 0.454], ["Ga", 0.1667, 0.1667, 0.454], ["Ga", 0.3333, 0.5, 0.454], ["Ga", 0.5, 0.8333, 0.454], ["Ga", 0.5, 0.3333, 0.454], ["Ga", 0.6667, 0.6667, 0.454], ["Ga", 0.8333, 1.0, 0.454], ["Ga", 0.6667, 0.1667, 0.454], ["Ga", 0.8333, 0.5, 0.454], ["Ga", 0.0, 0.8333, 0.454], ["Ga", 1.0, 0.3333, 0.454], ["N", 0.0, 0.5, 0.4397], ["N", 0.1667, 0.8333, 0.4397], ["N", 0.0, 0.0, 0.4397], ["N", 0.1667, 0.3333, 0.4397], ["N", 0.3333, 0.6667, 0.4397], ["N", 0.3333, 0.1667, 0.4397], ["N", 0.5, 0.5, 0.4397], ["N", 0.6667, 0.8333, 0.4397], ["N", 0.5, 0.0, 0.4397], ["N", 0.6667, 0.3333, 0.4397], ["N", 0.8333, 0.6667, 0.4397], ["N", 0.8333, 0.1667, 0.4397], ["Ga", 0.0, 0.5, 0.3959], ["Ga", 0.1667, 0.8333, 0.3959], ["Ga", 0.0, 0.0, 0.3959], ["Ga", 0.1667, 0.3333, 0.3959], ["Ga", 0.3333, 0.6667, 0.3959], ["Ga", 0.3333, 0.1667, 0.3959], ["Ga", 0.5, 0.5, 0.3959], ["Ga", 0.6667, 0.8333, 0.3959], ["Ga", 0.5, 0.0, 0.3959], ["Ga", 0.6667, 0.3333, 0.3959], ["Ga", 0.8333, 0.6667, 0.3959], ["Ga", 0.8333, 0.1667, 0.3959], ["N", 0.1667, 0.6667, 0.3815], ["N", 0.3333, 1.0, 0.3815], ["N", 0.1667, 0.1667, 0.3815], ["N", 0.3333, 0.5, 0.3815], ["N", 0.5, 0.8333, 0.3815], ["N", 0.5, 0.3333, 0.3815], ["N", 0.6667, 0.6667, 0.3815], ["N", 0.8333, 1.0, 0.3815], ["N", 0.6667, 0.1667, 0.3815], ["N", 0.8333, 0.5, 0.3815], ["N", 0.0, 0.8333, 0.3815], ["N", 1.0, 0.3333, 0.3815], ["H", 0.3333, 1.0, 0.3587], ["H", 0.1667, 0.1667, 0.3587], ["H", 0.3333, 0.5, 0.3587], ["H", 0.5, 0.8333, 0.3587], ["H", 0.6667, 0.6667, 0.3587], ["H", 0.6667, 0.1667, 0.3587], ["H", 0.8333, 0.5, 0.3587], ["H", 0.0, 0.8333, 0.3587], ["H", 1.0, 0.3333, 0.3587], ["Ga", 0.0018, 0.5066, 0.0018], ["Ga", 0.171, 0.8383, 0.0018], ["Ga", 0.0025, 0.0063, 0.0033], ["Ga", 0.1696, 0.34, 0.0014], ["Ga", 0.3369, 0.674, 0.0001], ["Ga", 0.3378, 0.1723, 0.9983], ["Ga", 0.505, 0.5039, 0.9988], ["Ga", 0.6682, 0.838, 0.9986], ["Ga", 0.5039, 0.0061, 0.0012], ["Ga", 0.6744, 0.3443, 0.0009], ["Ga", 0.8379, 0.678, 0.9975], ["Ga", 0.8367, 0.1717, 0.0003], ["N", 0.1701, 0.6715, 0.015], ["N", 0.3372, 0.0064, 0.0143], ["N", 0.1728, 0.1742, 0.0144], ["N", 0.3385, 0.5068, 0.0132], ["N", 0.5025, 0.8383, 0.0142], ["N", 0.5037, 0.3376, 0.0141], ["N", 0.67, 0.6719, 0.0136], ["N", 0.8331, 0.0039, 0.0146], ["N", 0.6709, 0.1739, 0.0137], ["N", 0.838, 0.5115, 0.0145], ["N", 0.004, 0.8387, 0.0147], ["N", 0.001, 0.3381, 0.0149], ["Ga", 0.1674, 0.6673, 0.0587], ["Ga", 0.334, 0.0014, 0.0583], ["Ga", 0.1686, 0.168, 0.0584], ["Ga", 0.3349, 0.5012, 0.0579], ["Ga", 0.5006, 0.8336, 0.0581], ["Ga", 0.5003, 0.334, 0.0579], ["Ga", 0.6675, 0.6673, 0.0575], ["Ga", 0.8323, 0.9998, 0.0584], ["Ga", 0.6674, 0.1678, 0.0582], ["Ga", 0.8338, 0.5021, 0.0582], ["Ga", 0.9998, 0.8328, 0.0584], ["Ga", 0.9998, 0.3335, 0.0586], ["N", 0.0, 0.5, 0.0725], ["N", 0.1667, 0.8333, 0.0725], ["N", 0.0, 0.0, 0.0725], ["N", 0.1667, 0.3333, 0.0725], ["N", 0.3333, 0.6667, 0.0725], ["N", 0.3333, 0.1667, 0.0725], ["N", 0.5, 0.5, 0.0725], ["N", 0.6667, 0.8333, 0.0725], ["N", 0.5, 0.0, 0.0725], ["N", 0.6667, 0.3333, 0.0725], ["N", 0.8333, 0.6667, 0.0725], ["N", 0.8333, 0.1667, 0.0725], ["Ga", 0.0, 0.5, 0.1164], ["Ga", 0.1667, 0.8333, 0.1164], ["Ga", 0.0, 0.0, 0.1164], ["Ga", 0.1667, 0.3333, 0.1164], ["Ga", 0.3333, 0.6667, 0.1164], ["Ga", 0.3333, 0.1667, 0.1164], ["Ga", 0.5, 0.5, 0.1164], ["Ga", 0.6667, 0.8333, 0.1164], ["Ga", 0.5, 0.0, 0.1164], ["Ga", 0.6667, 0.3333, 0.1164], ["Ga", 0.8333, 0.6667, 0.1164], ["Ga", 0.8333, 0.1667, 0.1164], ["N", 0.1667, 0.6667, 0.1307], ["N", 0.3333, 1.0, 0.1307], ["N", 0.1667, 0.1667, 0.1307], ["N", 0.3333, 0.5, 0.1307], ["N", 0.5, 0.8333, 0.1307], ["N", 0.5, 0.3333, 0.1307], ["N", 0.6667, 0.6667, 0.1307], ["N", 0.8333, 1.0, 0.1307], ["N", 0.6667, 0.1667, 0.1307], ["N", 0.8333, 0.5, 0.1307], ["N", 0.0, 0.8333, 0.1307], ["N", 1.0, 0.3333, 0.1307], ["Ga", 0.1667, 0.6667, 0.1746], ["Ga", 0.3333, 1.0, 0.1746], ["Ga", 0.1667, 0.1667, 0.1746], ["Ga", 0.3333, 0.5, 0.1746], ["Ga", 0.5, 0.8333, 0.1746], ["Ga", 0.5, 0.3333, 0.1746], ["Ga", 0.6667, 0.6667, 0.1746], ["Ga", 0.8333, 1.0, 0.1746], ["Ga", 0.6667, 0.1667, 0.1746], ["Ga", 0.8333, 0.5, 0.1746], ["Ga", 0.0, 0.8333, 0.1746], ["Ga", 1.0, 0.3333, 0.1746], ["N", 0.0, 0.5, 0.1889], ["N", 0.1667, 0.8333, 0.1889], ["N", 0.0, 0.0, 0.1889], ["N", 0.1667, 0.3333, 0.1889], ["N", 0.3333, 0.6667, 0.1889], ["N", 0.3333, 0.1667, 0.1889], ["N", 0.5, 0.5, 0.1889], ["N", 0.6667, 0.8333, 0.1889], ["N", 0.5, 0.0, 0.1889], ["N", 0.6667, 0.3333, 0.1889], ["N", 0.8333, 0.6667, 0.1889], ["N", 0.8333, 0.1667, 0.1889], ["Ga", 0.0, 0.5, 0.2328], ["Ga", 0.1667, 0.8333, 0.2328], ["Ga", 0.0, 0.0, 0.2328], ["Ga", 0.1667, 0.3333, 0.2328], ["Ga", 0.3333, 0.6667, 0.2328], ["Ga", 0.3333, 0.1667, 0.2328], ["Ga", 0.5, 0.5, 0.2328], ["Ga", 0.6667, 0.8333, 0.2328], ["Ga", 0.5, 0.0, 0.2328], ["Ga", 0.6667, 0.3333, 0.2328], ["Ga", 0.8333, 0.6667, 0.2328], ["Ga", 0.8333, 0.1667, 0.2328], ["N", 0.1667, 0.6667, 0.2471], ["N", 0.3333, 1.0, 0.2471], ["N", 0.1667, 0.1667, 0.2471], ["N", 0.3333, 0.5, 0.2471], ["N", 0.5, 0.8333, 0.2471], ["N", 0.5, 0.3333, 0.2471], ["N", 0.6667, 0.6667, 0.2471], ["N", 0.8333, 1.0, 0.2471], ["N", 0.6667, 0.1667, 0.2471], ["N", 0.8333, 0.5, 0.2471], ["N", 0.0, 0.8333, 0.2471], ["N", 1.0, 0.3333, 0.2471], ["H", 0.3333, 1.0, 0.2699], ["H", 0.1667, 0.1667, 0.2699], ["H", 0.3333, 0.5, 0.2699], ["H", 0.5, 0.8333, 0.2699], ["H", 0.6667, 0.6667, 0.2699], ["H", 0.6667, 0.1667, 0.2699], ["H", 0.8333, 0.5, 0.2699], ["H", 0.0, 0.8333, 0.2699], ["H", 1.0, 0.3333, 0.2699], ["O", 0.5797, 0.0646, 0.8347], ["Zr", 0.3325, 0.9832, 0.6956], ["Zr", 0.332, 0.59, 0.8214], ["Zr", 0.3845, 0.9285, 0.8193], ["Zr", 0.1723, 0.6472, 0.6959], ["O", 0.5065, 0.003, 0.6695], ["O", 0.2356, 0.6876, 0.9049], ["O", 0.9641, 0.5317, 0.8487], ["O", 0.0055, 0.5834, 0.7853], ["O", 0.3307, 0.3781, 0.83], ["O", 0.1319, 0.2946, 0.6691], ["Zr", 0.6457, 0.2228, 0.757], ["O", 0.8406, 0.1656, 0.9578], ["N", 0.9187, 0.1774, 0.7854], ["Zr", 0.1684, 0.7406, 0.7637], ["Hf", 0.0438, 0.884, 0.9353], ["Hf", 0.9041, 0.0058, 0.8748], ["N", 0.6778, 0.8475, 0.7748], ["O", 0.8482, 0.8339, 0.7299], ["Zr", 0.5108, 0.4238, 0.8037], ["O", 0.3187, 0.826, 0.7262], ["O", 0.6546, 0.8286, 0.9576], ["O", 0.664, 0.3582, 0.6697], ["O", 0.3613, 0.1869, 0.9572], ["N", 0.493, 0.6237, 0.8986], ["Hf", 0.5132, 0.6452, 0.6867], ["N", 0.0112, 0.6635, 0.7224], ["O", 0.3145, 0.6829, 0.9579], ["N", 0.5461, 0.635, 0.8366], ["O", 0.6645, 0.03, 0.732], ["N", 0.6025, 0.2063, 0.9077], ["Zr", 0.095, 0.6911, 0.8754], ["N", 0.8923, 0.7309, 0.8326], ["Zr", 0.3008, 0.1085, 0.7589], ["O", 0.102, 0.0562, 0.8456], ["N", 0.7784, 0.3233, 0.7922], ["O", 0.6749, 0.3831, 0.7291], ["O", 0.9782, 0.2022, 0.8471], ["O", 0.0171, 0.984, 0.669], ["O", 0.1887, 0.8341, 0.8428], ["Hf", 0.6471, 0.6792, 0.9316], ["O", 0.6973, 0.373, 0.9589], ["Zr", 0.5126, 0.3531, 0.6992], ["Hf", 0.5269, 0.4901, 0.8733], ["Hf", 0.9704, 0.3854, 0.7715], ["N", 0.1646, 0.4301, 0.7913], ["N", 0.1447, 0.4751, 0.7275], ["O", 0.1018, 0.3454, 0.9055], ["Zr", 0.6583, 0.665, 0.7494], ["N", 0.7487, 0.9388, 0.8413], ["N", 0.8565, 0.707, 0.9542], ["Zr", 0.15, 0.5135, 0.9344], ["Zr", 0.8454, 0.5398, 0.9307], ["O", 0.7931, 0.2691, 0.8556], ["O", 0.4496, 0.5333, 0.7721], ["Hf", 0.6688, 0.9998, 0.6883], ["N", 0.6573, 0.8297, 0.6695], ["N", 0.3354, 0.7425, 0.7872], ["O", 0.9787, 0.7296, 0.903], ["O", 0.4587, 0.1487, 0.7246], ["Hf", 0.0119, 0.1738, 0.9351], ["Zr", 0.2492, 0.0937, 0.881], ["Hf", 0.0677, 0.8955, 0.8187], ["Zr", 0.7386, 0.7712, 0.8155], ["N", 0.6201, 0.5627, 0.7098], ["N", 0.2157, 0.9239, 0.7848], ["O", 0.1492, 0.3473, 0.9598], ["O", 0.4557, 0.4587, 0.6649], ["O", 0.827, 0.1625, 0.6694], ["N", 0.992, 0.4799, 0.6736], ["O", 0.0038, 0.5174, 0.9599], ["Zr", 0.9949, 0.3172, 0.6995], ["O", 0.76, 0.8359, 0.8967], ["N", 0.1729, 0.9984, 0.72], ["N", 0.6706, 0.5112, 0.9066], ["N", 0.2056, 0.2125, 0.7736], ["O", 0.5245, 0.914, 0.905], ["O", 0.4027, 0.29, 0.8916], ["Zr", 0.7829, 0.1334, 0.8229], ["O", 0.8571, 0.3178, 0.7309], ["O", 0.0108, 0.0197, 0.9617], ["O", 0.1816, 0.5113, 0.8524], ["O", 0.5007, 0.7186, 0.7264], ["Hf", 0.5232, 0.3215, 0.9335], ["N", 0.7069, 0.5846, 0.7868], ["Zr", 0.8781, 0.0071, 0.7585], ["O", 0.1842, 0.8538, 0.9592], ["Hf", 0.1571, 0.1507, 0.6943], ["O", 0.3316, 0.6462, 0.6696], ["O", 0.3338, 0.1578, 0.6702], ["O", 0.3797, 0.0988, 0.8468], ["Hf", 0.9967, 0.375, 0.8704], ["O", 0.86, 0.663, 0.6709], ["Hf", 0.827, 0.5235, 0.8165], ["Zr", 0.8347, 0.4993, 0.6999], ["O", 0.5232, 0.4991, 0.9572], ["N", 0.6266, 0.4108, 0.8402], ["O", 0.5083, 0.0025, 0.9588], ["Hf", 0.6683, 0.0861, 0.9277], ["O", 0.4065, 0.7838, 0.8447], ["N", 0.068, 0.0522, 0.9057], ["O", 0.5111, 0.0263, 0.7777], ["O", 0.9479, 0.9346, 0.7904], ["Hf", 0.3453, 0.8562, 0.9327], ["Zr", 0.2656, 0.4104, 0.7527], ["Zr", 0.1285, 0.2481, 0.8118], ["O", 0.4904, 0.2629, 0.7778], ["Hf", 0.5067, 0.8549, 0.7585], ["O", 0.3208, 0.3094, 0.7188], ["Zr", 0.5889, 0.2242, 0.8619], ["Zr", 0.9904, 0.8231, 0.7013], ["N", 0.1755, 0.8198, 0.6718], ["Zr", 0.5652, 0.7958, 0.8724], ["O", 0.9791, 0.4905, 0.9044], ["O", 0.2476, 0.9394, 0.9049], ["O", 0.8475, 0.1161, 0.9024], ["O", 0.9973, 0.144, 0.7202]]}, "structure_after_r2scan": {"lattice_angstrom": [[9.567, 5.524, 0.0], [-9.567, 5.524, 0.0], [0.0, 0.0, 44.635]], "sites_fractional": [["Ga", 0.9955, 0.4933, 0.6309], ["Ga", 0.1628, 0.8258, 0.6305], ["Ga", 0.9989, 0.9934, 0.6282], ["Ga", 0.164, 0.3291, 0.6286], ["Ga", 0.3302, 0.6611, 0.6282], ["Ga", 0.3326, 0.1623, 0.6283], ["Ga", 0.493, 0.4882, 0.6256], ["Ga", 0.6651, 0.8278, 0.629], ["Ga", 0.4966, 0.9957, 0.6267], ["Ga", 0.6651, 0.3314, 0.6289], ["Ga", 0.8335, 0.6615, 0.6295], ["Ga", 0.8342, 0.1647, 0.6271], ["N", 0.1627, 0.6599, 0.6149], ["N", 0.3295, 0.9945, 0.6145], ["N", 0.1662, 0.1629, 0.6145], ["N", 0.3282, 0.4948, 0.6132], ["N", 0.4975, 0.829, 0.614], ["N", 0.4979, 0.3248, 0.6131], ["N", 0.6648, 0.66, 0.6149], ["N", 0.8325, 0.9956, 0.6144], ["N", 0.6654, 0.1641, 0.6145], ["N", 0.8323, 0.4956, 0.6145], ["N", 0.9985, 0.8276, 0.6142], ["N", 0.9988, 0.3307, 0.6141], ["Ga", 0.1657, 0.6657, 0.5711], ["Ga", 0.3321, 0.999, 0.5706], ["Ga", 0.1668, 0.1665, 0.5706], ["Ga", 0.3319, 0.4995, 0.57], ["Ga", 0.4995, 0.8324, 0.5703], ["Ga", 0.4999, 0.3317, 0.5698], ["Ga", 0.6674, 0.6663, 0.5707], ["Ga", 0.8334, 0.9993, 0.5705], ["Ga", 0.6666, 0.167, 0.5704], ["Ga", 0.8338, 0.4998, 0.5709], ["Ga", 0.0001, 0.8323, 0.5707], ["Ga", 0.0003, 0.3341, 0.5705], ["N", 0.0, 0.5, 0.5561], ["N", 0.1667, 0.8333, 0.5561], ["N", 0.0, 0.0, 0.5561], ["N", 0.1667, 0.3333, 0.5561], ["N", 0.3333, 0.6667, 0.5561], ["N", 0.3333, 0.1667, 0.5561], ["N", 0.5, 0.5, 0.5561], ["N", 0.6667, 0.8333, 0.5561], ["N", 0.5, 0.0, 0.5561], ["N", 0.6667, 0.3333, 0.5561], ["N", 0.8333, 0.6667, 0.5561], ["N", 0.8333, 0.1667, 0.5561], ["Ga", 0.0, 0.5, 0.5122], ["Ga", 0.1667, 0.8333, 0.5122], ["Ga", 0.0, 0.0, 0.5122], ["Ga", 0.1667, 0.3333, 0.5122], ["Ga", 0.3333, 0.6667, 0.5122], ["Ga", 0.3333, 0.1667, 0.5122], ["Ga", 0.5, 0.5, 0.5122], ["Ga", 0.6667, 0.8333, 0.5122], ["Ga", 0.5, 0.0, 0.5122], ["Ga", 0.6667, 0.3333, 0.5122], ["Ga", 0.8333, 0.6667, 0.5122], ["Ga", 0.8333, 0.1667, 0.5122], ["N", 0.1667, 0.6667, 0.4979], ["N", 0.3333, 1.0, 0.4979], ["N", 0.1667, 0.1667, 0.4979], ["N", 0.3333, 0.5, 0.4979], ["N", 0.5, 0.8333, 0.4979], ["N", 0.5, 0.3333, 0.4979], ["N", 0.6667, 0.6667, 0.4979], ["N", 0.8333, 1.0, 0.4979], ["N", 0.6667, 0.1667, 0.4979], ["N", 0.8333, 0.5, 0.4979], ["N", 0.0, 0.8333, 0.4979], ["N", 1.0, 0.3333, 0.4979], ["Ga", 0.1667, 0.6667, 0.454], ["Ga", 0.3333, 1.0, 0.454], ["Ga", 0.1667, 0.1667, 0.454], ["Ga", 0.3333, 0.5, 0.454], ["Ga", 0.5, 0.8333, 0.454], ["Ga", 0.5, 0.3333, 0.454], ["Ga", 0.6667, 0.6667, 0.454], ["Ga", 0.8333, 1.0, 0.454], ["Ga", 0.6667, 0.1667, 0.454], ["Ga", 0.8333, 0.5, 0.454], ["Ga", 0.0, 0.8333, 0.454], ["Ga", 1.0, 0.3333, 0.454], ["N", 0.0, 0.5, 0.4397], ["N", 0.1667, 0.8333, 0.4397], ["N", 0.0, 0.0, 0.4397], ["N", 0.1667, 0.3333, 0.4397], ["N", 0.3333, 0.6667, 0.4397], ["N", 0.3333, 0.1667, 0.4397], ["N", 0.5, 0.5, 0.4397], ["N", 0.6667, 0.8333, 0.4397], ["N", 0.5, 0.0, 0.4397], ["N", 0.6667, 0.3333, 0.4397], ["N", 0.8333, 0.6667, 0.4397], ["N", 0.8333, 0.1667, 0.4397], ["Ga", 0.0, 0.5, 0.3959], ["Ga", 0.1667, 0.8333, 0.3959], ["Ga", 0.0, 0.0, 0.3959], ["Ga", 0.1667, 0.3333, 0.3959], ["Ga", 0.3333, 0.6667, 0.3959], ["Ga", 0.3333, 0.1667, 0.3959], ["Ga", 0.5, 0.5, 0.3959], ["Ga", 0.6667, 0.8333, 0.3959], ["Ga", 0.5, 0.0, 0.3959], ["Ga", 0.6667, 0.3333, 0.3959], ["Ga", 0.8333, 0.6667, 0.3959], ["Ga", 0.8333, 0.1667, 0.3959], ["N", 0.1667, 0.6667, 0.3815], ["N", 0.3333, 1.0, 0.3815], ["N", 0.1667, 0.1667, 0.3815], ["N", 0.3333, 0.5, 0.3815], ["N", 0.5, 0.8333, 0.3815], ["N", 0.5, 0.3333, 0.3815], ["N", 0.6667, 0.6667, 0.3815], ["N", 0.8333, 1.0, 0.3815], ["N", 0.6667, 0.1667, 0.3815], ["N", 0.8333, 0.5, 0.3815], ["N", 0.0, 0.8333, 0.3815], ["N", 1.0, 0.3333, 0.3815], ["H", 0.3333, 1.0, 0.3587], ["H", 0.1667, 0.1667, 0.3587], ["H", 0.3333, 0.5, 0.3587], ["H", 0.5, 0.8333, 0.3587], ["H", 0.6667, 0.6667, 0.3587], ["H", 0.6667, 0.1667, 0.3587], ["H", 0.8333, 0.5, 0.3587], ["H", 0.0, 0.8333, 0.3587], ["H", 1.0, 0.3333, 0.3587], ["Ga", 0.0011, 0.5059, 0.0012], ["Ga", 0.1693, 0.8376, 0.0018], ["Ga", 0.0021, 0.0055, 0.0026], ["Ga", 0.1681, 0.3382, 0.0008], ["Ga", 0.3353, 0.673, 0.9999], ["Ga", 0.3374, 0.1718, 0.9993], ["Ga", 0.5043, 0.5032, 0.999], ["Ga", 0.6671, 0.8364, 0.9988], ["Ga", 0.5026, 0.0052, 0.0011], ["Ga", 0.6733, 0.3443, 0.0004], ["Ga", 0.837, 0.6769, 0.9968], ["Ga", 0.8356, 0.1704, 0.0], ["N", 0.1689, 0.6709, 0.0152], ["N", 0.3364, 0.0052, 0.0147], ["N", 0.1716, 0.1735, 0.0146], ["N", 0.3369, 0.5056, 0.0132], ["N", 0.5015, 0.8375, 0.0144], ["N", 0.5038, 0.3378, 0.0146], ["N", 0.6698, 0.671, 0.0138], ["N", 0.8329, 0.0033, 0.0146], ["N", 0.6703, 0.1737, 0.0137], ["N", 0.8375, 0.5109, 0.0144], ["N", 0.0026, 0.8381, 0.0147], ["N", 0.0001, 0.3373, 0.0147], ["Ga", 0.1671, 0.6671, 0.0585], ["Ga", 0.3338, 0.0011, 0.0582], ["Ga", 0.1681, 0.1679, 0.0582], ["Ga", 0.3345, 0.501, 0.0576], ["Ga", 0.5004, 0.8335, 0.058], ["Ga", 0.5005, 0.3341, 0.0579], ["Ga", 0.6676, 0.6672, 0.0573], ["Ga", 0.8324, 0.9999, 0.0581], ["Ga", 0.6674, 0.168, 0.0579], ["Ga", 0.8338, 0.5022, 0.0579], ["Ga", 0.9993, 0.8327, 0.0582], ["Ga", 0.9997, 0.3336, 0.0582], ["N", 0.0, 0.5, 0.0725], ["N", 0.1667, 0.8333, 0.0725], ["N", 0.0, 0.0, 0.0725], ["N", 0.1667, 0.3333, 0.0725], ["N", 0.3333, 0.6667, 0.0725], ["N", 0.3333, 0.1667, 0.0725], ["N", 0.5, 0.5, 0.0725], ["N", 0.6667, 0.8333, 0.0725], ["N", 0.5, 0.0, 0.0725], ["N", 0.6667, 0.3333, 0.0725], ["N", 0.8333, 0.6667, 0.0725], ["N", 0.8333, 0.1667, 0.0725], ["Ga", 0.0, 0.5, 0.1164], ["Ga", 0.1667, 0.8333, 0.1164], ["Ga", 0.0, 0.0, 0.1164], ["Ga", 0.1667, 0.3333, 0.1164], ["Ga", 0.3333, 0.6667, 0.1164], ["Ga", 0.3333, 0.1667, 0.1164], ["Ga", 0.5, 0.5, 0.1164], ["Ga", 0.6667, 0.8333, 0.1164], ["Ga", 0.5, 0.0, 0.1164], ["Ga", 0.6667, 0.3333, 0.1164], ["Ga", 0.8333, 0.6667, 0.1164], ["Ga", 0.8333, 0.1667, 0.1164], ["N", 0.1667, 0.6667, 0.1307], ["N", 0.3333, 1.0, 0.1307], ["N", 0.1667, 0.1667, 0.1307], ["N", 0.3333, 0.5, 0.1307], ["N", 0.5, 0.8333, 0.1307], ["N", 0.5, 0.3333, 0.1307], ["N", 0.6667, 0.6667, 0.1307], ["N", 0.8333, 1.0, 0.1307], ["N", 0.6667, 0.1667, 0.1307], ["N", 0.8333, 0.5, 0.1307], ["N", 0.0, 0.8333, 0.1307], ["N", 1.0, 0.3333, 0.1307], ["Ga", 0.1667, 0.6667, 0.1746], ["Ga", 0.3333, 1.0, 0.1746], ["Ga", 0.1667, 0.1667, 0.1746], ["Ga", 0.3333, 0.5, 0.1746], ["Ga", 0.5, 0.8333, 0.1746], ["Ga", 0.5, 0.3333, 0.1746], ["Ga", 0.6667, 0.6667, 0.1746], ["Ga", 0.8333, 1.0, 0.1746], ["Ga", 0.6667, 0.1667, 0.1746], ["Ga", 0.8333, 0.5, 0.1746], ["Ga", 0.0, 0.8333, 0.1746], ["Ga", 1.0, 0.3333, 0.1746], ["N", 0.0, 0.5, 0.1889], ["N", 0.1667, 0.8333, 0.1889], ["N", 0.0, 0.0, 0.1889], ["N", 0.1667, 0.3333, 0.1889], ["N", 0.3333, 0.6667, 0.1889], ["N", 0.3333, 0.1667, 0.1889], ["N", 0.5, 0.5, 0.1889], ["N", 0.6667, 0.8333, 0.1889], ["N", 0.5, 0.0, 0.1889], ["N", 0.6667, 0.3333, 0.1889], ["N", 0.8333, 0.6667, 0.1889], ["N", 0.8333, 0.1667, 0.1889], ["Ga", 0.0, 0.5, 0.2328], ["Ga", 0.1667, 0.8333, 0.2328], ["Ga", 0.0, 0.0, 0.2328], ["Ga", 0.1667, 0.3333, 0.2328], ["Ga", 0.3333, 0.6667, 0.2328], ["Ga", 0.3333, 0.1667, 0.2328], ["Ga", 0.5, 0.5, 0.2328], ["Ga", 0.6667, 0.8333, 0.2328], ["Ga", 0.5, 0.0, 0.2328], ["Ga", 0.6667, 0.3333, 0.2328], ["Ga", 0.8333, 0.6667, 0.2328], ["Ga", 0.8333, 0.1667, 0.2328], ["N", 0.1667, 0.6667, 0.2471], ["N", 0.3333, 1.0, 0.2471], ["N", 0.1667, 0.1667, 0.2471], ["N", 0.3333, 0.5, 0.2471], ["N", 0.5, 0.8333, 0.2471], ["N", 0.5, 0.3333, 0.2471], ["N", 0.6667, 0.6667, 0.2471], ["N", 0.8333, 1.0, 0.2471], ["N", 0.6667, 0.1667, 0.2471], ["N", 0.8333, 0.5, 0.2471], ["N", 0.0, 0.8333, 0.2471], ["N", 1.0, 0.3333, 0.2471], ["H", 0.3333, 1.0, 0.2699], ["H", 0.1667, 0.1667, 0.2699], ["H", 0.3333, 0.5, 0.2699], ["H", 0.5, 0.8333, 0.2699], ["H", 0.6667, 0.6667, 0.2699], ["H", 0.6667, 0.1667, 0.2699], ["H", 0.8333, 0.5, 0.2699], ["H", 0.0, 0.8333, 0.2699], ["H", 1.0, 0.3333, 0.2699], ["O", 0.5647, 0.0449, 0.8411], ["Zr", 0.3289, 0.9784, 0.6968], ["Zr", 0.3183, 0.576, 0.8226], ["Zr", 0.3799, 0.9204, 0.8207], ["Zr", 0.1655, 0.6411, 0.6962], ["O", 0.502, 0.0026, 0.6696], ["O", 0.231, 0.6849, 0.9057], ["O", 0.9391, 0.5243, 0.8499], ["O", 0.0025, 0.5791, 0.7851], ["O", 0.3156, 0.3734, 0.8343], ["O", 0.1294, 0.2939, 0.6695], ["Zr", 0.6414, 0.2116, 0.7581], ["O", 0.8363, 0.1591, 0.9579], ["N", 0.909, 0.1708, 0.784], ["Zr", 0.1684, 0.7361, 0.7643], ["Hf", 0.0421, 0.8795, 0.9341], ["Hf", 0.8958, 0.0014, 0.8731], ["N", 0.6821, 0.8363, 0.7746], ["O", 0.8528, 0.8232, 0.7327], ["Zr", 0.4782, 0.3927, 0.8037], ["O", 0.3188, 0.8198, 0.7265], ["O", 0.6535, 0.8238, 0.9583], ["O", 0.6585, 0.351, 0.67], ["O", 0.3628, 0.1872, 0.9589], ["N", 0.4828, 0.6181, 0.9002], ["Hf", 0.5065, 0.6339, 0.6882], ["N", 0.0041, 0.6573, 0.7222], ["O", 0.3091, 0.6797, 0.9586], ["N", 0.5306, 0.6296, 0.8397], ["O", 0.6545, 0.0075, 0.7313], ["N", 0.599, 0.2049, 0.9088], ["Zr", 0.0957, 0.6775, 0.8731], ["N", 0.8803, 0.7323, 0.8263], ["Zr", 0.2921, 0.1066, 0.76], ["O", 0.088, 0.0466, 0.845], ["N", 0.7746, 0.3188, 0.7922], ["O", 0.6674, 0.3737, 0.7299], ["O", 0.9656, 0.1945, 0.8453], ["O", 0.0159, 0.9839, 0.6693], ["O", 0.1775, 0.8354, 0.8433], ["Hf", 0.6445, 0.6763, 0.9311], ["O", 0.6949, 0.3738, 0.959], ["Zr", 0.5073, 0.3437, 0.6999], ["Hf", 0.5081, 0.4806, 0.8736], ["Hf", 0.9676, 0.3838, 0.7705], ["N", 0.1537, 0.419, 0.7913], ["N", 0.1342, 0.4733, 0.7285], ["O", 0.0947, 0.3382, 0.9046], ["Zr", 0.6611, 0.6535, 0.7501], ["N", 0.7371, 0.93, 0.8402], ["N", 0.8553, 0.7044, 0.9537], ["Zr", 0.1462, 0.5081, 0.9335], ["Zr", 0.8418, 0.5369, 0.9288], ["O", 0.7789, 0.2593, 0.8542], ["O", 0.4433, 0.545, 0.7804], ["Hf", 0.6641, 0.9985, 0.6878], ["N", 0.6479, 0.823, 0.6713], ["N", 0.3326, 0.7363, 0.788], ["O", 0.9833, 0.7231, 0.9024], ["O", 0.4517, 0.1389, 0.7266], ["Hf", 0.0063, 0.1681, 0.9341], ["Zr", 0.2396, 0.0882, 0.8802], ["Hf", 0.0629, 0.8932, 0.8169], ["Zr", 0.709, 0.7533, 0.8165], ["N", 0.625, 0.5569, 0.709], ["N", 0.2239, 0.9213, 0.7853], ["O", 0.144, 0.3411, 0.9595], ["O", 0.4498, 0.4533, 0.6655], ["O", 0.8244, 0.1592, 0.6693], ["N", 0.9869, 0.4761, 0.674], ["O", 0.0023, 0.5143, 0.9598], ["Zr", 0.99, 0.3149, 0.6998], ["O", 0.7493, 0.8319, 0.8959], ["N", 0.1695, 0.9979, 0.7202], ["N", 0.6629, 0.5071, 0.9065], ["N", 0.2649, 0.2584, 0.778], ["O", 0.5172, 0.9102, 0.906], ["O", 0.3923, 0.2812, 0.8932], ["Zr", 0.7605, 0.1203, 0.8213], ["O", 0.8463, 0.3022, 0.7306], ["O", 0.0129, 0.0183, 0.9614], ["O", 0.1602, 0.516, 0.8532], ["O", 0.4732, 0.6733, 0.7302], ["Hf", 0.5184, 0.3194, 0.9337], ["N", 0.6815, 0.5567, 0.7864], ["Zr", 0.8772, 0.0046, 0.7571], ["O", 0.1802, 0.8525, 0.96], ["Hf", 0.1569, 0.1516, 0.6946], ["O", 0.3278, 0.642, 0.6701], ["O", 0.3342, 0.1568, 0.671], ["O", 0.3713, 0.097, 0.8463], ["Hf", 0.9801, 0.3619, 0.8698], ["O", 0.8568, 0.6618, 0.6708], ["Hf", 0.8069, 0.509, 0.8158], ["Zr", 0.8248, 0.4967, 0.7004], ["O", 0.5215, 0.4981, 0.9579], ["N", 0.6099, 0.4023, 0.8404], ["O", 0.5055, 0.9991, 0.9594], ["Hf", 0.6642, 0.0829, 0.9275], ["O", 0.384, 0.7687, 0.8466], ["N", 0.0564, 0.0432, 0.9048], ["O", 0.5481, 0.0159, 0.7838], ["O", 0.0222, 0.0071, 0.785], ["Hf", 0.3398, 0.8536, 0.9329], ["Zr", 0.2789, 0.4332, 0.7542], ["Zr", 0.1073, 0.2223, 0.8084], ["O", 0.4863, 0.2305, 0.7812], ["Hf", 0.5059, 0.8396, 0.7596], ["O", 0.3182, 0.3122, 0.7195], ["Zr", 0.5785, 0.2187, 0.863], ["Zr", 0.99, 0.8205, 0.7011], ["N", 0.1716, 0.8175, 0.6728], ["Zr", 0.5518, 0.7888, 0.8736], ["O", 0.9743, 0.4808, 0.9044], ["O", 0.2471, 0.9456, 0.9066], ["O", 0.8415, 0.114, 0.9015], ["O", 0.9952, 0.1401, 0.7204]]}, "definitions": "The barrier for holes is the channel's valence edge less the insulator's, and that for electrons is the insulator's conduction edge less the channel's. By our own rule, the glass's valence edge passes over one filled level for every 20 anions, which in oxides usually puts it 0.2 to 0.7 eV under the highest, and with nitrogen can put it further. Its conduction edge passes over up to as many empty levels that are spread over fewer than ten atoms.", "run_times": ["r²SCAN and HSE06 on the channel's crystal (4 atoms): 11 s on 16 vCPUs (Intel Xeon).", "melt, quench and vibrations of the glass with PET-MAD, 6 runs (104 atoms): 1,977 to 2,547 s each on 4 vCPUs (AMD EPYC).", "r²SCAN relaxation of the glass in the DFT code, 6 runs (104 atoms): 116 to 1,051 s each on 16 vCPUs (AMD EPYC, Intel Xeon).", "levels of the glass in the DFT code, once with HSE06 and twice with dielectric-dependent PBE0, 6 runs (104 atoms): 361 to 613 s each on 16 vCPUs (AMD EPYC, Intel Xeon).", "melt and quench of the insulator on the channel with PET-MAD, 10 runs (285 atoms): 1,681 to 1,999 s each on 16 vCPUs (AMD EPYC).", "r²SCAN relaxation of the stack in the DFT code, 10 runs (375 atoms): 446 to 1,885 s each on 16 vCPUs (AMD EPYC, Intel Xeon)."]}